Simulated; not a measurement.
{"formula": "SrNi2Sn2", "space_group": "P4/nmm", "property": "plasma frequency and Fermi velocity", "method": {"name": "r²SCAN", "program": "The DFT code and BoltzTraP2 26.3.1", "known_error": "In our tests on 28 metals, its plasma frequencies missed the measured ones by 13% in the median and were mostly too high, most of all in the magnets Fe and FeSn, at 1.7 and 2.6 times the measured."}, "notes": ["BoltzTraP2 interpolated the bands from 252 irreducible k-points. The sums over the Fermi surface are at 300 K, without spin–orbit coupling. The plasma frequency is Drude's, unscreened. All electrons are taken to have one mean free path λ, which isn't calculated. Correlations that make electrons heavier are left out."], "values": {"plasma_frequency_eV": 4.41, "rms_fermi_velocity_1e5_m_per_s": 5.33, "resistivity_times_mean_free_path_1e-16_ohm_m2": 13.8, "lowest_plasma_frequency_eV": 3.17, "highest_plasma_frequency_eV": 4.91, "resistivity_times_mean_free_path_along_best_axis_1e-16_ohm_m2": 10.8, "resistivity_times_mean_free_path_along_worst_axis_1e-16_ohm_m2": 31.0}, "structure": {"origin_choice": 2, "cell": {"a": 4.483, "c": 10.31}, "sites": [["Sr", "2c", 0.25, 0.25, 0.2426], ["Ni", "2a", 0.75, 0.25, 0], ["Ni", "2c", 0.25, 0.25, 0.6279], ["Sn", "2b", 0.75, 0.25, 0.5], ["Sn", "2c", 0.25, 0.25, 0.8807]], "relaxed_in": "r²SCAN", "starting_structure": "a calculated one from the Open Quantum Materials Database"}, "ground_state": {"method": "r²SCAN", "program": "dft", "energy_above_hull_meV_per_atom": 22, "magnetic_order": "none"}, "notes_on_the_results": {"notes": ["The plasma frequency is 4.91 eV in the ab plane and 3.17 along c, with a root mean square of 4.41. On their own k-mesh, these sums have 0.54 states per eV and atom at the Fermi level.", "The resistivity times λ is 10.8 × 10⁻¹⁶ Ω m² in the ab plane and 31.0 along c, with a harmonic mean of 13.8."]}, "run_times": {"this_property": ["r²SCAN single point with band energies (10 atoms, 216 k-points, bands at 50 k-points): 19 s on 4 vCPUs (AMD EPYC).", "r²SCAN single point with band energies, 4 runs (10 atoms, 216 k-points): from 12 s (bands at 105 k-points) to 25 s (bands at 320 k-points) on 16 vCPUs (AMD EPYC), summing to 75 s.", "BoltzTraP2, band interpolation and Boltzmann transport, 3 runs (10 atoms, 8 bands): from 5 s (50 irreducible k-points) to 5 s (252 irreducible k-points) on 4 vCPUs (AMD EPYC), summing to 15 s.", "Together these used 22 vCPU-minutes."]}}